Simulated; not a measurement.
{"formula": "Ba2LaIr", "space_group": "R3m", "property": "magnetic ground state among collinear orders", "method": {"name": "r²SCAN", "program": "dft", "known_error": "On metals with no moment on V to Ni or in an f shell in our tests, it told rightly whether a magnet has a net moment or is an antiferromagnet in 4 of 7, gave moments to 7 of 18 that have no magnetic order, and made weak magnets' moments several times too large. Its competing phases and elements may have used any of our builds. Put on one zero, their energies agreed within 0.13 meV per atom in nine of ten, but about one magnetic run in fifty ended in another state."}, "notes": ["The moments are spins alone, and a site's is that within a sphere whose radius is about 0.4 of its atom's shortest bond.", "A label such as Ba2 counts that element's sites, in the structure's order.", "The values with spin–orbit coupling rest on a further run, with no atom moved and the spins started along c. All the others leave it out.", "The polarisation is averaged over about 0.1 eV.", "r²SCAN can give a metal moments that are too large, or that the real one lacks, and can choose the wrong order."], "caution": "Some of these results are doubtful; see the notes after them.", "structure": {"cell": {"a": 4.389, "c": 32.425}, "sites": [["Ba", "3a", 0, 0, 0], ["Ba", "3a", 0, 0, 0.2103], ["La", "3a", 0, 0, 0.4298], ["Ir", "3a", 0, 0, 0.7244]], "relaxed_in": "r²SCAN", "starting_structure": "a calculated one from the Alexandria database"}, "values": {"magnetic_order": "ferromagnetic", "kind_of_order_is_decided_in_this_method": false, "net_moment_μB_per_formula_unit": 0.16, "magnetisation_T": 0.01, "site_moments_μB": {"Ba2": 0.04}, "spin_polarisation_at_fermi_level_percent": 2, "with_spin_orbit": {"net_spin_moment_μB_per_formula_unit": 0.17}, "without_it_on_the_same_k_points": {"net_spin_moment_μB_per_formula_unit": 0.15}, "list_of_orders": [{"order": "parallel spins", "energy_meV_per_magnetic_atom": -46}, {"order": "no moments", "energy_meV_per_magnetic_atom": 0}]}, "ground_state": {"method": "r²SCAN", "program": "dft", "energy_above_hull_meV_per_atom": 81}, "notes_on_the_results": {"notes": ["A rougher run with slight opposed spins ended close enough in energy to parallel spins that those may not be the lowest, so the kind of order isn't decided.", "By their coarse meshes of k-points, the list's energies can be several meV off.", "This is the lowest state found from six collinear starts. The list's distances and energies, per magnetic atom, are from rougher runs with fewer k-points, on the structure relaxed from parallel spins. With the two compared states relaxed and with the full k-points, the best other state lies 48 meV per magnetic atom higher. Most of the moment lies outside the spheres of the atoms that count as magnetic, so these energies aren't couplings between those atoms' spins. The list leaves out further states, from −39 up. One rougher run, whose opposed spins are slight within the atomic spheres, ended 4.6 meV per magnetic atom above parallel spins, and isn't counted among the other states. So parallel spins may lead by less or not at all. The atoms that count as magnetic here are half of the Ba."]}}